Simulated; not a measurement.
{"formula": "Ca2Mg(BO3)2", "space_group": "C2/m", "property": "refractive index and optical absorption", "method": {"name": "r²SCAN by independent particles, moved to HSE06's gap, without excitons, local fields, phonons or spin–orbit coupling", "program": "dft", "known_error": "In our tests on 54 crystals with direct gaps over 1.2 eV, it missed the refractive index measured below the gap by 3% on average, while Abbe numbers were about a quarter too high, and absorption near the edge was often only half the measured."}, "notes": ["The onsets share the error of HSE06's gap. In our tests on 19 crystals other than halides to which it gave over 6 eV, HSE06 missed the measured gap, mostly an edge of absorption, by 0.65 eV on average, and was usually too narrow.", "The remaining notes are on the crystal's structure and ground state.", "The gap in r²SCAN is typically 20 to 30% too narrow, by our tests."], "structure": {"cell": {"a": 8.684, "b": 5.056, "c": 5.887, "beta": 118.44}, "sites": [["Ca", "4i", 0.2046, 0, 0.6808], ["Mg", "2a", 0, 0, 0], ["B", "4i", 0.4467, 0, 0.24], ["O", "4i", 0.2696, 0, 0.1384], ["O", "8j", 0.0401, 0.2663, 0.2872]], "relaxed_in": "r²SCAN", "starting_structure": "a calculated one, made by putting other elements into a structure from the Materials Project or the Crystallography Open Database and relaxing it with the learned potential PET-OMat"}, "values": {"refractive_index_at_long_wavelengths": 1.71, "electronic_permittivity": 2.93, "refractive_index_at_589_nm": 1.73, "refractive_index_at_589_nm_by_polarisation": {"at 9° from c": 1.68, "along b": 1.74, "nearly perpendicular to the bc plane": 1.76}, "birefringence_at_long_wavelengths": 0.076, "birefringence_at_589_nm": 0.079, "abbe_number": 66, "onset_of_direct_absorption_at_1_per_μm_eV": 7.03, "onset_above_band_gap_eV": 0.77, "onset_of_direct_absorption_at_10_per_μm_eV": 7.87, "direct_absorption_at_589_nm_per_μm": 0, "efficiency_of_an_ideal_solar_cell_0.5_μm_thick_by_direct_absorption_percent": 0.0}, "ground_state": {"method": "r²SCAN", "program": "dft", "energy_above_hull_meV_per_atom": 7, "magnetic_order": "none"}, "notes_on_the_results": {"notes": ["Every transition is moved up by 1.20 eV, which makes the least direct gap 6.30 eV, as in HSE06. The band gap in HSE06 is 6.26 eV, and without phonons nothing is absorbed between the two.", "The transition across r²SCAN's least direct gap, at Γ, is weak: its Kane energy 2|p|²/m is 0.05 eV, as a mean over polarisations. The first transition at that point whose mean Kane energy is 1 eV or more lies 0.82 eV higher.", "Direct absorption that is under 1 per μm, but can still matter in a thick piece, begins at the least direct gap of 6.30 eV.", "Some polarisation reaches 1 per μm at 6.61 eV, and at 7.51 eV all of them do, a spread of 0.89 eV. The first polarisation lies along b and the last at 6° from c, 90° apart.", "Up to 13 eV, the mean ε₂, smoothed, has a peak of 4.4 at 10.0 eV."]}, "run_times": {"this_property": ["HSE06 single point with band energies (11 atoms, 48 k-points, bands at 3 k-points): 13 s on 16 vCPUs (AMD EPYC).", "r²SCAN single point with independent-particle optics, 2 runs (11 atoms, 144 k-points): 8 s (1 k-point for the optics, 29 empty bands) and 5.3 min (38 empty bands) on 4 vCPUs (AMD EPYC).", "Together these used 25 vCPU-minutes."]}}